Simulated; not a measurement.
{"formula": "LiRhSn4", "space_group": "I4/mcm", "property": "Seebeck coefficient against doping and temperature", "of": {"carriers": "electrons"}, "method": {"name": "Boltzmann equation at a constant relaxation time, on r²SCAN's bands with spin–orbit coupling", "program": "The DFT code and BoltzTraP2 26.3.1", "known_error": "In our tests on six undoped semimetals at 300 K, it had the wrong sign in four, and missed the measured coefficients by 9 to 177 μV/K. In later tests with the DFT code on ScAs and WSi₂, whose bands overlap by over 1 eV, it had the right signs, and missed their small coefficients by up to 7 μV/K. Our only test on a doped crystal whose bands overlap by over 0.1 eV in r²SCAN was Cu₃SbSe₄, which is really a semiconductor, and there it missed measured coefficients by up to 340 μV/K."}, "notes": ["Each mass is that of one parabolic band with as many electrons and the same conductivity or Seebeck coefficient. Those are of the electrons alone, and count the undoped crystal's own among them.", "The values without an axis are for grains of all orientations side by side.", "While one sign of carrier conducts, the coefficient depends on how the relaxation time changes with energy, and not on its length. The second set of values has scattering in proportion to the density of states, which in doped crystals missed measurements by more, nearly always falling short, and sometimes had the wrong sign. Among undoped semimetals it had the measured sign in CoSi, NbP, NbAs, TaAs and ScAs, but on r²SCAN's bands not in Fe₂VAl.", "Doping only moves the Fermi level in the static crystal's bands, which is crude at 10²¹ per cm³. Phonon drag and polarons are left out, and whether the crystal can be so doped or so heated isn't calculated."], "caution": "Some of these results are doubtful; see the notes after them.", "structure": {"cell": {"a": 6.639, "c": 11.406}, "sites": [["Li", "4c", 0, 0, 0], ["Rh", "4a", 0, 0, 0.25], ["Sn", "16l", 0.1594, 0.6594, 0.1362]], "relaxed_in": "r²SCAN", "starting_structure": "a measured one from the Crystallography Open Database"}, "values": {"seebeck_coefficient_microvolt_per_K": null}, "ground_state": {"method": "r²SCAN", "program": "dft", "energy_above_hull_meV_per_atom": 0, "magnetic_order": "none"}, "notes_on_the_results": {"notes": ["The interpolation misses further points by about 13 meV, which is more than our check allows. So the figures are only a guide, and aren't counted as this crystal's values.", "The undoped crystal's own electrons and holes change the coefficient by 10 μV/K or more up to 10²¹ per cm³ at 300 K, up to 10²¹ at 600 K and up to 10²¹ at 900 K, and the second set's often at heavier doping and lower temperature too. Those values hang on the overlap, and on giving electrons and holes the same relaxation time.", "The bands have an overlap of 0.69 eV, against an overlap of 0.75 eV without spin–orbit coupling. A narrow gap or an overlap can change much with the method, and these results with it.", "Within 0.3 eV of their bottom, the conduction bands have minima at a point near k = (0.31, 0, 0) (4 valleys), at a point near k = (0, 0, 0.72) (2 valleys, 0.03 eV higher), at the zone-boundary point k = (0, 0, 1) (one valley, 0.03 eV higher) and at a point near k = (0.15, 0.14, 0.76) (8 valleys, 0.08 eV higher). Here k is in the reciprocal axes of the conventional cell. Valleys with a barrier of under 15 meV between them count as one.", "BoltzTraP2 interpolated the bands from 636 k-points that symmetry leaves distinct, and misses further points in and around the overlap by about 13 meV.", "If the real crystal has a gap, even HSE06 may leave it too narrow or closed, since the structure was relaxed without one, which can move the bonds that set it.", "The undoped values hang on the overlap, and the coefficient above all on the assumption that electrons and holes have the same relaxation time.", "The highest power factor is sought among the dopings of 10¹⁷ to 10²¹ per cm³ that give the coefficient the carriers' own sign, and leave the Fermi level within 0.5 eV of the overlap. At 600 and 900 K it is still rising at one of those limits. At 300, 600 and 900 K its coefficient is under 100 μV/K in size, so the carriers' own conduction of heat would leave a poor thermoelectric."]}, "run_times": {"this_property": ["r²SCAN+SOC single point with band energies, 6 runs (12 atoms, 200 k-points): from 20 s (bands at 22 k-points) to 52 s (bands at 130 k-points) on 16 vCPUs (AMD EPYC), summing to 4.3 min.", "BoltzTraP2, band interpolation and Boltzmann transport (12 atoms, 11 bands, 636 irreducible k-points): 11 s on 4 vCPUs (Intel Xeon).", "BoltzTraP2, band interpolation and search for valleys (12 atoms, 11 bands, 636 irreducible k-points): 10 s on 4 vCPUs (AMD EPYC).", "Together these used 71 vCPU-minutes."]}}